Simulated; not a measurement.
{"formula": "Ag2MgGeTe4", "space_group": "I-42m", "property": "band gap under pressure", "method": {"name": "r²SCAN+rVV10, from cells of slightly less and more volume with the shape and atoms relaxed, at 0 K", "program": "dft", "known_error": "In our tests of r²SCAN on nine mostly stiff crystals without moments, the gap's dE/d ln V was on average 1.0 eV from the measured one and its dE/dP 7 meV per GPa, though a soft crystal's error per GPa can be many times that."}, "notes": ["The remaining notes are on the crystal's structure and ground state.", "The ground state's two gaps alone don't show whether spin–orbit coupling has inverted the bands.", "r²SCAN+rVV10 puts Cu's and Ag's filled d levels too high, so such a compound's gap is typically 0.6 to 1.1 eV too narrow, and can close.", "With spin–orbit coupling a gap in r²SCAN+rVV10 is usually too narrow, unless the bands are inverted, so it needn't be nearer the real one than the gap without."], "caution": "Some of these results are doubtful; see the notes after them.", "values": {"gap_slope_with_pressure_meV_per_GPa": 41.6, "gap_slope_with_log_volume_eV": -1.87, "least_direct_gap_slope_with_log_volume_eV": -1.87, "hydrostatic_bulk_modulus_GPa": 45.0}, "structure": {"cell": {"a": 6.311, "c": 12.633}, "sites": [["Ag", "4d", 0, 0.5, 0.25], ["Mg", "2a", 0, 0, 0], ["Ge", "2b", 0, 0, 0.5], ["Te", "8i", 0.2353, 0.2353, 0.377]], "relaxed_in": "r²SCAN+rVV10", "starting_structure": "a calculated one, made by putting other elements into a structure from the Materials Project or the Crystallography Open Database and relaxing it with the learned potential PET-OMat"}, "ground_state": {"method": "r²SCAN+rVV10", "program": "dft", "energy_above_hull_meV_per_atom": 37, "band_gap_eV": 0.35, "band_gap_with_spin_orbit_eV": 0.16, "magnetic_order": "none"}, "notes_on_the_results": {"notes": ["With 1% less and more volume (steps of 0.01 in ln V), and the shape and atoms relaxed, the pressure changes by +0.46 and −0.44 GPa, which is a bulk modulus of 45.0 GPa. Each 1% of volume changes a by 0.32% and c by 0.36%.", "The r²SCAN+rVV10 gap changes by +19 meV when squeezed and by −19 meV when stretched, so dE/d ln V is −1.87 eV and dE/dP is 41.6 meV per GPa.", "The gap stays direct, so the least direct gap has nearly the same slope.", "Spin–orbit coupling more than halves the gap in r²SCAN+rVV10, so these values, which leave it out, may be far off."]}, "run_times": {"this_property": ["r²SCAN+rVV10 relaxation in a fixed cell, 5 runs (8 atoms, 147 k-points): from 14 s (1 step) to 40 s (3 steps) on 16 vCPUs (AMD EPYC), summing to 2.2 min.", "r²SCAN+rVV10 single point with band energies, 3 runs (8 atoms, 5×5×5 k-mesh, bands at 31 k-points): 31 to 37 s each on 4 vCPUs (AMD EPYC), summing to 1.7 min.", "Together these used 41 vCPU-minutes."]}}